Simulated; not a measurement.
{"formula": "LaSmCr2O8", "space_group": "I-4m2", "property": "magnetic ground state among collinear orders", "method": {"name": "r²SCAN+U (U = 1 eV on Cr)", "program": "our DFT code", "known_error": "On oxides and halides with a U in our tests, it told rightly whether a magnet has a net moment or is an antiferromagnet in 158 of 184, missed measured ordered moments by 0.3 μB on average, and gave an order to 10 of 11 that really have none."}, "notes": ["The moments are spins alone, and a site's is that within a sphere whose radius is about 0.4 of its atom's shortest bond.", "A label such as Cr1 counts that element's sites, in the structure's order.", "Sm is calculated as trivalent, with its 4f electrons held in the core, so their moment and levels are left out. Its PAW file is pslibrary's, regenerated with an added f projector that was set by agreement with VASP."], "caution": "Some of these results are doubtful; see the notes after them.", "values": {"magnetic_order_without_4f_moments": "ferrimagnetic", "kind_of_order_is_decided_in_this_method": true, "net_moment_without_4f_moments_μB_per_formula_unit": 0.0, "site_moments_without_4f_moments_μB": {"Cr1": 0.76, "Cr2": -0.75}, "list_of_orders": [{"order": "the ground state's order (spins opposed in all of the Cr1–Cr2 pairs at 4.00 Å, none of the Cr1–Cr1 pairs at 6.10 Å and none of the Cr2–Cr2 pairs at 6.10 Å)", "energy_meV_per_magnetic_atom": -9.8}, {"order": "spins opposed in 3/4 of the Cr1–Cr2 pairs at 4.00 Å, half of the Cr1–Cr1 pairs at 6.10 Å and half of the Cr2–Cr2 pairs at 6.10 Å", "energy_meV_per_magnetic_atom": -6.8}, {"order": "spins opposed in half of the Cr1–Cr2 pairs at 4.00 Å, all of the Cr1–Cr1 pairs at 6.10 Å and all of the Cr2–Cr2 pairs at 6.10 Å", "energy_meV_per_magnetic_atom": -5.6}, {"order": "parallel spins", "energy_meV_per_magnetic_atom": 0}]}, "structure": {"cell": {"a": 7.335, "c": 6.425}, "sites": [["La", "2a", 0, 0, 0], ["Sm", "2c", 0, 0.5, 0.25], ["Cr", "2b", 0, 0, 0.5], ["Cr", "2d", 0, 0.5, 0.75], ["O", "8i", 0.1792, 0, 0.6676], ["O", "8i", 0.3259, 0, 0.0762]], "relaxed_in": "r²SCAN+U (U = 1 eV on Cr)", "starting_structure": "a calculated one from the Alexandria database"}, "ground_state": {"method": "r²SCAN+U", "program": "our DFT code", "energy_above_hull_meV_per_atom": 10}, "notes_on_the_results": {"notes": ["By their coarse meshes of k-points, the list's energies can be several meV off.", "Its opposed Cr moments are equal, as in an antiferromagnet, and it counts as ferrimagnetic only because no symmetry relates their sites. Spins are opposed in all of the Cr1–Cr2 pairs at 4.00 Å.", "This is the lowest state found from 13 collinear starts. The list's distances and energies, per Cr, are from rougher runs with fewer k-points, on the structure relaxed from parallel spins. With the full k-points, and relaxed only where that promised a gain, this state lies 9.8 meV per Cr below parallel spins. The list leaves out further states, from −5.5 up.", "The electrons with a U may settle in several states, and this is the lowest that a search found in this cell. A run that starts from free atoms' orbitals, with high parallel spins, ends instead in a metal. Before DFT's relaxation, which may have begun from a structure that a learned potential had relaxed, that lies 13 meV per atom above the lowest state that a search of the orbitals finds.", "In our tests on oxides of tetravalent or pentavalent Cr, so narrow a gap in r²SCAN with a U was typically a quarter of HSE06's. So it may be several times too narrow, though the only one that we could set against measurement was too wide."]}}